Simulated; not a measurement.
{"material": "amorphous Ge₃₄As₂₆Se₃₁Te₉", "family": "infrared chalcogenide glasses", "design": {"base": "Ge", "second": "Se", "second_percent": 31, "third": "As", "third_percent": 26, "fourth": "Te", "fourth_percent": 9}, "nominal_atomic_percent": {"As": 26.0, "Ge": 34.0, "Se": 31.0, "Te": 9.0}, "method": "A learned potential (a NEP) cooled 6 melts of about 100 atoms (starting temperature 1200 K) at 0.7 K/ps, under 0.3 GPa, and another, PET-MAD, annealed them. r²SCAN+rVV10 then relaxed each glass's atoms and volume at 0 K. The melts were cooled under a load, which was chosen to bring six trial glasses near their measured densities. So fast a quench leaves more disorder than a real glass has, and the composition may really crystallise or unmix. VASP then calculated the cells in r²SCAN+rVV10 at one k-point, without spin. A cell counts as relaxed if no force is over 0.15 eV/Å. A learned potential proposes how the ions follow a strain or a field, and directions in which it slides are pinned. That can leave one cell's modulus a fifth too high. The moduli are Voigt's averages, an upper bound. Neighbours are counted within 0.4 Å of the sum of their covalent radii but not across four-membered rings, and their means are over the atoms. The mean bond length averages each kind of bond's median. The formation energy is from the elements' crystals and molecules, whose runs had their own cutoff and k-meshes, with no correction. The electrons' responses are plain r²SCAN's. The spectrum is of independent electrons on a finer mesh, with the empty bands raised by HSE06's shift. Tauc's line is fitted where α is 100,000 to 400,000 per cm. The index is at 1550 nm, from that spectrum alone. The index leaves out the defects' absorption, below the Tauc gap or under 0.25 eV in r²SCAN. From that cut up to the foot of the range of Tauc's fit, or to 0.2 eV above the cut if that is higher, ε₂ is capped by a curve of Tauc's form, (1 − cut/E)², which is scaled to meet the spectrum there, so that ε₂ falls to zero with no step. That shape is a choice. The index's standard error holds the cut and the cap still. A nearly gapless cell's index can be a fifth from the others'.", "check_against_measurements": {"summary": "Against measurements on chalcogenide films and glasses, this method's mean error, and its root-mean-square error in a change, were: density 3% low and 4% (32 cases, and 1 with no value); Young's modulus 14% low and 20% (32 cases); index 7% high and 11% (18 cases); dielectric constant κ 4% high and 24% (8 cases, and 2 with no value); Tauc gap 22% low and 29% (27 cases). Over amorphous materials of all sorts, they were 1% high and 2% for 50 bond lengths, and 1% high and 13% for 53 coordination numbers. Between like materials the Tauc gap did no better than predicting no change. There were too few cases to judge dielectric constant κ. No formation energy or thermal conductivity was compared. The check didn't have the cap on the spectrum, so the errors with that are untested.", "properties": {"density": {"bar": "met", "least_change_taken_as_resolved": "10%"}, "Young's modulus": {"bar": "missed, with an error in a change of 20%, against a bar of 13% and 44% for predicting no change", "least_change_taken_as_resolved": "22%"}, "refractive index": {"bar": "missed, with an error in a change of 11%, against a bar of 3.5% and 22% for predicting no change", "least_change_taken_as_resolved": "13%"}, "mean bond length": {"bar": "missed, with an error in a change of 2.7% among films, against a bar of 2% and 22% for predicting no change", "least_change_taken_as_resolved": "4%"}, "mean coordination number": {"bar": "missed, with an error in a change of 13% (15% among films), against a bar of 10% and 69% for predicting no change", "least_change_taken_as_resolved": "17%"}}, "failed": {"Tauc gap, between like materials": "an error in a change of 29%, against a bar of 9% and 24% for predicting no change"}}, "density_g_per_cm3": {"mean": 4.841, "standard_error": 0.038, "cells": 6}, "youngs_modulus_gpa": null, "refractive_index": {"mean": 3.548, "standard_error": 0.019, "cells": 4}, "static_dielectric_constant": {"mean": 16.934, "standard_error": 0.648, "cells": 3}, "tauc_gap_ev": {"mean": 0.88, "standard_error": 0.04, "cells": 4}, "mean_coordination": {"mean": 2.93, "standard_error": 0.013, "cells": 6}, "mean_bond_length_angstrom": {"mean": 2.486, "standard_error": 0.002, "cells": 6}, "formation_energy_ev_per_atom": {"mean": -0.029, "standard_error": 0.004, "cells": 6}, "reuss_lower_bound_on_youngs_modulus_gpa": null, "neighbours": {"As": {"As": {"number": 1.321, "median_distance_angstrom": 2.49}, "Ge": {"number": 1.256, "median_distance_angstrom": 2.486}, "Se": {"number": 0.327, "median_distance_angstrom": 2.411}, "Te": {"number": 0.135, "median_distance_angstrom": 2.648}}, "Ge": {"As": {"number": 0.961, "median_distance_angstrom": 2.486}, "Ge": {"number": 0.5, "median_distance_angstrom": 2.517}, "Se": {"number": 1.73, "median_distance_angstrom": 2.425}, "Te": {"number": 0.505, "median_distance_angstrom": 2.68}}, "Se": {"As": {"number": 0.274, "median_distance_angstrom": 2.411}, "Ge": {"number": 1.898, "median_distance_angstrom": 2.425}}, "Te": {"As": {"number": 0.389, "median_distance_angstrom": 2.648}, "Ge": {"number": 1.907, "median_distance_angstrom": 2.68}, "Te": {"number": 0.037, "median_distance_angstrom": 2.828}}}, "spectrum": {"note": "Near and below the gap it includes the defect states that so fast a quench leaves. There one cell's transition can dominate, and so coarse a mesh can exaggerate it. Points that those lowest transitions dominate are left out.", "photon_energy_ev": [0.9, 1.4, 1.9, 2.4, 2.9, 3.4, 3.9], "epsilon_2": [2.558, 4.1, 6.963, 9.419, 10.596, 11.572, 12.245]}, "each_cells_hse06_gap_between_levels_at_gamma_ev": [0.923, 0.682, 0.829, 0.615], "hse06_shift_of_the_spectrum_ev": 0.356, "each_cells_refractive_index": [3.573, 3.511, 3.52, 3.587], "notes_on_the_results": {"why_null": "Values of youngs_modulus_gpa and reuss_lower_bound_on_youngs_modulus_gpa that aren't known to be sound are left out.", "remarks": ["Cell 4 gave no response to a field. Its gap in r²SCAN is under 0.25 eV on the spectrum's finer mesh, which is too narrow for a finite field, and its response is left out.", "HSE06's highest filled and lowest empty levels at Γ may be a defect's.", "HSE06's shift is how much further apart it puts the six levels on each side of the gap, on average, than r²SCAN does.", "Tauc's line is fitted to the cells' mean r²SCAN spectrum of independent electrons, raised by HSE06's shift, where α is 100,000 to 400,000 cm⁻¹.", "The cells that have a spectrum have a mean density of 4.865 g/cm³.", "The index depends on the place and the shape of its cut. With a linear ramp from 0.2 eV below the cut to 0.2 eV above it, in place of the cap, it would be 3.712."]}, "run_times": ["melt and quench on a learned NEP in LAMMPS, and an anneal on PET-MAD-S 1.6, 6 runs (100 atoms): 1,273 to 1,375 s each on 4 vCPUs (AMD EPYC, Intel Xeon).", "r²SCAN+rVV10 relaxation in VASP, 6 runs (100 atoms): 599 to 1,976 s each on 16 vCPUs (AMD EPYC).", "r²SCAN response to a field in VASP, 4 runs (100 atoms): 1,107 to 2,864 s each on 16 vCPUs (AMD EPYC, Intel Xeon).", "r²SCAN+rVV10 force constants in VASP, 4 runs (100 atoms): 442 to 902 s each on 16 vCPUs (AMD EPYC, Intel Xeon).", "r²SCAN+rVV10 elastic constants in VASP, 6 runs (100 atoms): 671 to 1,324 s each on 16 vCPUs (AMD EPYC, Intel Xeon).", "HSE06 levels in VASP, 4 runs (100 atoms): 121 to 235 s each on 16 vCPUs (AMD EPYC, Intel Xeon).", "r²SCAN optical spectrum in VASP, 4 runs (100 atoms): 538 to 773 s each on 16 vCPUs (AMD EPYC)."]}